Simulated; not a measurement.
{"formula": "NiAsO3", "space_group": "P1", "property": "piezoelectric response", "method": {"name": "r²SCAN+U (U = 2.4 eV on Ni), from the Berry phases and stresses of strained cells, the Born charges and the vibrations at Γ, at 0 K, with those charges from Berry phases, and with the electronic permittivity in HSE06, in its magnetic order", "program": "dft", "known_error": "In our tests of r²SCAN on three crystals like wurtzite, d₃₃ was 2 to 20% from the measured one, and a soft crystal's coefficients, or those whose electrons' and atoms' parts largely cancel, can be much further off; none of those tests was on a magnet."}, "notes": ["The coefficients are the independent ones of one domain, in Voigt's notation, with x along a and y in the plane of a and b. e is for a held strain, and d for a free crystal. Both change sign in the inverted crystal.", "The remaining notes are on the crystal's structure and ground state.", "In our tests on oxides of divalent Mn or Ni, the gap in r²SCAN with a U was mostly too narrow, by up to 1.8 eV.", "r²SCAN+U can choose the wrong magnetic order, or give one to a crystal that really has none."], "caution": "Some of these results are doubtful; see the notes after them.", "structure": {"cell": {"a": 4.609, "b": 5.269, "c": 5.251, "alpha": 100.73, "beta": 96.08, "gamma": 103.76}, "sites": [["Ni", "1a", 0, 0, 0], ["Ni", "1a", 0.0898, 0.3214, 0.5608], ["As", "1a", 0.4008, 0.868, 0.562], ["As", "1a", 0.6367, 0.4897, 0.1022], ["O", "1a", 0.1748, 0.7313, 0.7636], ["O", "1a", 0.2086, 1.0015, 0.3584], ["O", "1a", 0.3166, 0.2761, 0.8984], ["O", "1a", 0.446, 0.562, 0.3995], ["O", "1a", 0.7516, 0.0569, 0.6884], ["O", "1a", 0.8124, 0.2702, 0.2226]], "relaxed_in": "r²SCAN+U (U = 2.4 eV on Ni)", "starting_structure": "a calculated one from the Open Quantum Materials Database"}, "values": {"largest_longitudinal_e_C_per_m2": 1.27, "largest_longitudinal_d_pC_per_N": 12.7, "largest_shear_d_pC_per_N": 19.6, "size_of_hydrostatic_d_pC_per_N": 4.4, "largest_longitudinal_g_mV_m_per_N": 112, "largest_thickness_coupling_k2_percent": 9.0, "largest_shear_thickness_coupling_k2_percent": 12.3, "largest_clamped_film_e31f_C_per_m2": 1.0, "largest_harvesting_figure_GPa": 9.2, "e_C_per_m2": {"e11": 0.12, "e12": 0.49, "e13": 0.22, "e14": 0.06, "e15": -0.15, "e16": -0.15, "e21": 0.09, "e22": 0.02, "e23": -0.42, "e24": -0.5, "e25": 0.32, "e26": 0.37, "e31": 0.11, "e32": -0.32, "e33": -0.47, "e34": -0.27, "e35": 0.12, "e36": 0.19}, "d_pC_per_N": {"d11": -1.7, "d12": 4.3, "d13": 1.1, "d14": 1.2, "d15": -3.1, "d16": -1.1, "d21": 3.5, "d22": 1.4, "d23": -4.5, "d24": -14.0, "d25": 3.1, "d26": 8.3, "d31": 4.4, "d32": -2.6, "d33": -4.1, "d34": -7.7, "d35": 1.9, "d36": 3.5}}, "ground_state": {"method": "r²SCAN+U", "program": "dft", "energy_above_hull_meV_per_atom": 55, "magnetic_order": "antiferromagnetic"}, "notes_on_the_results": {"notes": ["Those differ slightly, which adds to the error of any difference between the runs, and can by itself fail a check.", "Perturbation theory here doesn't take r²SCAN with spin, so the electronic permittivity, on which k² and g rest in part, is HSE06's. The field's k-mesh was a little too coarse. So HSE06's response is corrected by half of the change that PBEsol+U shows from that mesh to a converged one, since HSE06's electronic permittivity changed by about that share in our tests. Uncorrected, the mean electronic permittivity is 3.81. In our tests HSE06's electronic permittivity was 5% below the measured one in MnO, and 7 to 25% below PBEsol+U's in four oxides.", "Elastic constants, with the atoms free and no field: C₁₁ = 180, C₁₂ = 76.9, C₁₃ = 100, C₂₂ = 136, C₂₃ = 61.5, C₃₃ = 193, C₄₄ = 39.0, C₅₅ = 72.8 and C₆₆ = 56.8 GPa, among others.", "The longitudinal e is largest in size along (x, y, z) = (−0.38, 0.64, 0.67), at −1.27 C/m². Of that, +0.01 comes from the electrons with the atoms held, and −1.28 from the atoms' shifts.", "A plate's most nearly longitudinal thickness vibration has a coupling k² of up to 9.0%, with the plate's normal along (x, y, z) = (−0.25, 0.67, 0.70). Along it, the static permittivity with the cell held is 10.9, and the stiffness against stretching is 159 GPa. A shear thickness vibration's k² is up to 12.3%, with the normal along (x, y, z) = (0.16, 0.97, 0.21). Its motion is along (x, y, z) = (−0.30, −0.27, 0.92), with an e of 0.64 C/m² in size and a stiffness at zero field of 35.0 GPa. The static permittivity along that normal is 9.4.", "In a film that its substrate holds in the plane, the transverse coefficient e₃₁,f, which is the charge on its faces for a stretch in the plane, is up to 1.00 C/m² in size, with the film's normal along (x, y, z) = (−0.36, 0.67, 0.66). With that normal, e₃₁,f is +1.00 C/m² for a stretch along (x, y, z) = (0.93, 0.19, 0.31), against +0.56 for one across that. Of the +1.00, +0.01 comes from the electrons with the atoms held, and +0.99 from the atoms' shifts. The harvesting figure e₃₁,f²/ε is up to 9.2 GPa, with the normal along (x, y, z) = (−0.35, 0.66, 0.67), where the film's relative permittivity is 12.2.", "In size, the largest longitudinal d is 12.7 pC/N, along (x, y, z) = (−0.24, 0.66, 0.71). The largest voltage coefficient g of a plate with electrodes on its faces, which is d over the free crystal's permittivity, both along its normal, is 112 mV m/N, along (x, y, z) = (−0.19, 0.63, 0.75). The largest shear coefficient of any cut is 19.6 pC/N in size, with the field along (x, y, z) = (0.16, 0.93, 0.32), and the shear in a plane that contains the field. The hydrostatic coefficient, which is the polarisation that an equal pressure on all sides gives, is 4.4 pC/N in size.", "For comparison, the crystal was relaxed again and calculated wholly in PBEsol, with a U of 6.2 eV on Ni. Its volume there is 0.2% smaller. Its gap on the k-mesh is then 2.89 eV. That gives a largest longitudinal e of 2.13 C/m² and d of 35.5 pC/N. That relaxation, and any run in PBEsol with phonons or Berry phases, count in this record's times, but not in its values."]}, "run_times": {"this_property": ["r²SCAN+U finite-difference Γ-point phonons with their ground state (20 atoms, 40 k-points, spin-polarised): 70 min on 16 vCPUs (AMD EPYC).", "r²SCAN+U single point with Berry-phase polarisation, 33 runs (20 atoms, 75 k-points, spin-polarised): 3.3 to 14 min each on 4 vCPUs, summing to 3.2 h.", "r²SCAN+U single point with Berry-phase polarisation, 28 runs (20 atoms, 75 k-points, spin-polarised): 80 s to 2.6 min each on 16 vCPUs, summing to 53 min.", "HSE06 single point (20 atoms, 12 k-points, spin-polarised): 31 s on 16 vCPUs (AMD EPYC).", "HSE06 DFPT permittivity and Born charges with their ground state (20 atoms, 12 k-points, spin-polarised): 34 min on 16 vCPUs (AMD EPYC).", "PBEsol+U single point, 2 runs (20 atoms, spin-polarised): 82 s (40 k-points) and 1.8 min (168 k-points) on 4 vCPUs.", "PBEsol+U single point (20 atoms, 168 k-points, spin-polarised): 20 s on 16 vCPUs (AMD EPYC).", "PBEsol+U single point with band energies (20 atoms, 168 k-points, bands at 143 k-points, spin-polarised): 44 s on 16 vCPUs (AMD EPYC).", "PBEsol+U single point with band energies, 4 runs (20 atoms, 168 k-points, spin-polarised): from 87 s (bands at 15 k-points) to 2.2 min (bands at 60 k-points) on 4 vCPUs, summing to 7.7 min.", "PBEsol+U DFPT permittivity and Born charges with their ground state (20 atoms, 12 k-points, spin-polarised): 3.1 min on 4 vCPUs (AMD EPYC 9R45).", "PBEsol+U DFPT permittivity and Born charges with their ground state (20 atoms, 40 k-points, 256-point k-mesh for the field's response in a reduced basis, spin-polarised): 4.6 min on 32 vCPUs (Intel Xeon).", "r²SCAN+U single point with Berry-phase polarisation, 13 runs (20 atoms, 75 k-points, spin-polarised): 13 to 29 s each on 16 vCPUs (AMD EPYC), summing to 4.7 min.", "PBEsol+U relaxation (20 atoms, 40 k-points, spin-polarised, 8 steps): 41 s on 4 vCPUs (AMD EPYC).", "PBEsol+U DFPT Γ-point phonons, permittivity and Born charges with their ground state (20 atoms, 40 k-points, 256-point k-mesh for the field's response in a reduced basis, spin-polarised): 21 min on 32 vCPUs (AMD EPYC).", "PBEsol+U single point with Berry-phase polarisation, 13 runs (20 atoms, 75 k-points, spin-polarised): 12 to 17 s each on 16 vCPUs (AMD EPYC), summing to 3.2 min.", "Together these used 71 vCPU-hours."]}}